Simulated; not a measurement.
{"film": "amorphous TeO₂", "guest": "Ag", "method": "Plane-wave PAW DFT in our DFT code, at Γ, in fixed periodic cells with one added atom of the guest. Many starts were proposed by a learned potential, and r²SCAN found every structure here, with a cutoff of 330 eV, coarse grids and a held total spin. Energies are single points at those structures, with a free spin and the program's search for lower electronic states, in r²SCAN, r²SCAN+rVV10 and PBEsol at 570 eV, and in HSE06 and DD-PBE0 at 510 eV. (The cutoffs are smooth, and the program's warnings quote their upper ends, 10% higher.) Another method may prefer another site, spin or path than r²SCAN's. DD-PBE0 is PBE0 with 1/ε∞ of exact exchange, here 0.22. A full shell with a wide gap was tested for a magnetic state only in r²SCAN. There is no spin–orbit coupling, and no thermal or zero-point term. A cell's highest filled and lowest empty Kohn–Sham levels are given where they lie at the guest, shifted for its images, which can put them outside the gap.", "cells": "The film is modelled by 6 periodic cells, with no surface, which were chosen from 8 for a low energy and a wide gap. First the learned potential PET-MAD-S 1.6 quenched them from the melt at a median rate of about 50 K/ps, with springs to keep hot anions from pairing. r²SCAN, in an earlier build of our DFT code, then aged each by keeping whichever of over 100 local disturbances lowered it, and r²SCAN+rVV10 relaxed it to zero stress. This record uses 2 of them.", "check_against_measurements": "We found no measured energy of solution or charge level to check these against. Ten ions' bonds in silica, two silicate glasses and As₂Se₃ were a mean of 3.7% from those in X-ray absorption, and mostly too long, which missed our mark of 3%. The measured ions have compensating charges nearby, which these lack, and six are in a glass of another composition.", "known_errors": "Cells scatter by a median 0.14 eV, and in 10 trials another seed's first search moved the stablest energy by a mean of 0.15 eV (each about 6% of a typical one), and at worst by 0.65 eV. In cells four times as large, 9 energies at charge +1 moved by a mean of 0.02 eV (about 1%), 16 at +2 by 0.10 eV (2%), and 10 at higher charges by 0.25 eV (5%), and at worst by 0.53 eV. About a tenth of charged sites have a potential that is centred away from the guest, and can be further off. VASP's r²SCAN, at the same structures, differed from 21 energies of solution by a mean of 0.04 eV (1.5%). A search twice as hard found a site over 0.1 eV lower for 16 of 81 charges, and ended that much higher for 3. Real films have rarer and deeper sites, and other defects, than a few small cells do, and their density may differ.", "film_alone": {"atoms_in_a_cell": {"O": 68, "Te": 34}, "density_g_per_cm3": 5.61, "r²SCAN_permittivity_at_Γ_as_a_median_of_three_cells": {"static": 24.56, "optical": 4.49}, "gap_at_Γ_eV": {"r²SCAN": 3.12, "r²SCAN+rVV10": 3.09, "PBEsol": 2.74, "HSE06": 3.91, "DD-PBE0": 4.42}}, "definitions": "An energy of solution is that of moving one atom from its own crystal (fcc Ag, relaxed in each semilocal method on a dense mesh), or from the vacuum, to the lowest site found in a cell. Any electrons go to or from the middle of that method's gap. A real contact sets another Fermi level, and each eV higher adds the charge × 1 eV, so a negative energy needn't mean that the metal dissolves. A charge is the whole cell's, and needn't be the guest's oxidation state. Its images are corrected by Kumagai and Oba's scheme. Charges from −1 to +2 were tried. A learned potential relaxed over 100 starts in a cell, in its voids and its bonds, and at each charge r²SCAN relaxed the lowest few and some others. The guest replaces no atom, so a slow reaction with the film could end lower. A charge has values only if r²SCAN leaves no loose electron, hole or spin in the film in at least half of the cells, though the film's own bonds may take up or give a pair of electrons. A level under 0 or over the gap lies in a band. Two of the film's atoms count as bonded up to 0.33 Å over their covalent radii's sum, unless both are Si, Ge, B or P and they share two or more N, O or C neighbours. A bond is listed as broken or made only if their distance also changes by over 0.5 Å, and a metal's contacts with metals, Si or Ge aren't listed.", "stablest_charge_at_mid-gap": {"r²SCAN": "+1", "r²SCAN+rVV10": "+1", "PBEsol": "+1", "HSE06": "+1", "DD-PBE0": "+1"}, "its_mean_energy_of_solution_eV": {"from_its_crystal": {"r²SCAN": 0.61, "r²SCAN+rVV10": 0.48, "PBEsol": 0.71}, "from_the_free_atom": {"r²SCAN": -2.27, "r²SCAN+rVV10": -2.69, "PBEsol": -2.38, "HSE06": -1.79, "DD-PBE0": -1.8}}, "references'_moments_μB": {"the_free_atom": 1.0}, "mean_charge_levels_over_the_valence_edge_eV": {"r²SCAN": {"+1/−1": 1.88}, "r²SCAN+rVV10": {"+1/−1": 1.87}, "PBEsol": {"+1/−1": 1.61}, "HSE06": {"+1/−1": 2.37}, "DD-PBE0": {"+1/−1": 2.62}}, "methods_agree_on": {"the_stablest_charge": true, "the_sign_from_its_crystal": true, "the_sign_from_the_free_atom": true}, "by_charge": {"−1": {"mean_from_its_crystal_eV": {"r²SCAN": 1.25, "r²SCAN+rVV10": 1.14, "PBEsol": 1.2}, "mean_from_the_free_atom_eV": {"r²SCAN": -1.62, "r²SCAN+rVV10": -2.03, "PBEsol": -1.89, "HSE06": -0.95, "DD-PBE0": -0.98}, "r²SCAN_lowest_sites": {"cell 1": {"from_its_crystal_eV": 1.22, "charge_correction_in_that_eV": 0.04, "film's_bonds_changed": {"made": {"Te–O": 1}}, "neighbours_Å": "O 2.41, O 2.57, O 2.59, Te 2.65, Te 3.15", "guest's_Bader_charge_e": 0.44, "cell's_moment_μB": 0, "highest_filled_level": {"over_the_film's_valence_edge_eV": 0.98, "share_on_the_guest": 0.19}, "atoms_within_3.6_Å_of_the_guest_xyz": "O 2.02 0.79 1.05; O 0.06 2.56 0.19; O 0.94 1.31 -2.04; Te -2.56 -0.68 0.19; O 2.17 -1.81 0.56; O 0.07 -2.19 2.00; O 1.57 -1.13 -2.35; Te -0.60 1.23 2.84; Te 0.07 -0.15 -3.23; O 0.11 -3.33 -0.57; Te 2.89 -0.59 1.96; Te 3.13 -0.30 -1.64"}, "cell 2": {"from_its_crystal_eV": 1.28, "charge_correction_in_that_eV": 0.05, "film's_bonds_changed": {"broken": {"Te–O": 2}, "made": {"Te–O": 1}}, "neighbours_Å": "O 2.25, O 2.44, O 2.57, Te 2.63", "guest's_Bader_charge_e": 0.39, "cell's_moment_μB": 0, "highest_filled_level": {"over_the_film's_valence_edge_eV": 1.25, "share_on_the_guest": 0.25}, "atoms_within_3.6_Å_of_the_guest_xyz": "O 0.25 -1.88 1.22; O 2.04 -0.13 1.35; O -1.21 1.97 1.13; Te 0.20 1.63 -2.06; O 1.16 -1.41 -2.10; O -0.74 0.48 -3.28; Te -3.41 -0.26 -0.40; O -1.52 2.59 -1.71; Te -0.76 -1.76 -2.91; Te 1.99 -2.03 2.03; Te 3.43 0.70 0.21; O -2.69 -0.02 2.28"}}}, "0": {"mean_from_its_crystal_eV": {"r²SCAN": 1.42, "r²SCAN+rVV10": 1.3, "PBEsol": 1.54}, "mean_from_the_free_atom_eV": {"r²SCAN": -1.45, "r²SCAN+rVV10": -1.87, "PBEsol": -1.55, "HSE06": -0.82, "DD-PBE0": -0.83}, "r²SCAN_lowest_sites": {"cell 1": {"from_its_crystal_eV": 1.64, "film's_bonds_changed": {"made": {"Te–O": 1}}, "neighbours_Å": "O 2.36, O 2.52, O 2.54, Te 2.70, Te 3.18", "guest's_Bader_charge_e": 0.55, "cell's_moment_μB": 1.0, "guest's_Hirshfeld_moment_μB": 0.12, "lowest_empty_level": {"over_the_film's_valence_edge_eV": 1.73, "share_on_the_guest": 0.14}, "atoms_within_3.6_Å_of_the_guest_xyz": "O 1.95 0.80 1.06; O -0.07 2.51 0.19; O 0.79 1.28 -2.04; Te -2.60 -0.73 0.01; O 2.04 -1.81 0.56; O -0.14 -2.15 1.91; O 1.44 -1.15 -2.36; Te -0.74 1.23 2.84; Te -0.04 -0.18 -3.27; O -0.08 -3.31 -0.62; Te 3.01 -0.31 -1.67; Te 2.81 -0.59 1.94"}, "cell 2": {"from_its_crystal_eV": 1.2, "film's_bonds_changed": {"broken": {"Te–O": 2}, "made": {"Te–O": 1}}, "neighbours_Å": "O 2.25, O 2.32, O 2.39, O 2.46", "guest's_Bader_charge_e": 0.67, "cell's_moment_μB": 1.0, "guest's_Hirshfeld_moment_μB": 0.01, "atoms_within_3.6_Å_of_the_guest_xyz": "O 2.20 -0.44 -0.18; O -1.79 -0.60 1.35; O -0.91 0.48 -2.16; O -1.22 2.13 -0.08; O 1.25 -0.55 2.45; O -0.42 2.12 2.39; Te 1.91 -1.89 -1.87; Te 2.91 -0.35 1.57; O 1.53 -0.39 -2.95; Te -2.79 -1.84 -0.46; Te -2.20 0.80 2.50; Te 0.28 3.26 1.07; Te -2.05 2.21 -1.78; O 2.72 1.53 1.64"}}}, "+1": {"mean_from_its_crystal_eV": {"r²SCAN": 0.61, "r²SCAN+rVV10": 0.48, "PBEsol": 0.71}, "mean_from_the_free_atom_eV": {"r²SCAN": -2.27, "r²SCAN+rVV10": -2.69, "PBEsol": -2.38, "HSE06": -1.79, "DD-PBE0": -1.8}, "r²SCAN_lowest_sites": {"cell 1": {"from_its_crystal_eV": 0.7, "charge_correction_in_that_eV": 0.03, "film's_bonds_changed": "none", "neighbours_Å": "O 2.29, O 2.33, O 2.50, O 2.57, O 2.63", "guest's_Bader_charge_e": 0.71, "cell's_moment_μB": 0, "highest_filled_level": {"over_the_film's_valence_edge_eV": 0.04, "share_on_the_guest": 0.39}, "atoms_within_3.6_Å_of_the_guest_xyz": "O 1.73 -0.35 1.45; O -1.51 0.17 -1.77; O 1.71 1.82 0.11; O -1.08 0.69 2.22; O -2.22 -1.25 0.67; Te -0.75 -1.42 -2.54; O 0.44 -2.69 1.32; O 2.43 0.01 -1.86; Te -2.11 2.32 -0.51; O 1.07 2.19 -2.44; Te -2.64 -0.46 2.34; O 1.03 2.28 2.59"}, "cell 2": {"from_its_crystal_eV": 0.52, "charge_correction_in_that_eV": 0.03, "film's_bonds_changed": "none", "neighbours_Å": "O 2.30, O 2.32, O 2.41, O 2.42, Te 3.33", "guest's_Bader_charge_e": 0.67, "cell's_moment_μB": 0, "atoms_within_3.6_Å_of_the_guest_xyz": "O 0.32 -1.96 1.17; O -0.13 0.32 -2.30; O -1.06 1.94 0.96; O 2.11 -0.17 1.18; O 1.45 -2.06 -1.86; Te 0.58 2.06 -2.47; Te -3.29 -0.07 -0.53; Te -0.48 -1.84 -2.81; O -2.55 0.06 2.25; O -1.35 2.56 -1.81; Te 2.06 -2.04 1.98"}}}}, "charges_with_no_value": {"+2": "In r²SCAN a hole lies in the film, or in a new bond between its anions, in most or all of the cells."}, "notes_on_the_results": {"doubts": ["At charge 0 in cell 2, in r²SCAN, r²SCAN+rVV10, PBEsol, HSE06 and DD-PBE0, much of the spin lies in the film, away from the guest."]}, "run_times": ["the guest's starting places, by geometry alone, 2 runs: 4 to 6 s each on 4 vCPUs (AMD EPYC 9755).", "relaxations with a learned potential, and not DFT, 16 runs (103 atoms): 6 to 18 s each on one shared H100.", "relaxations at each charge, in r²SCAN at the searches' cutoff, in our DFT code, 2 runs (103 atoms): 71 to 74 s each on one H100.", "single points in r²SCAN, then r²SCAN+rVV10, then PBEsol, with the search for lower states, in our DFT code, 8 runs (102 to 103 atoms): 82 to 539 s each on 8 vCPUs (AMD EPYC, AMD EPYC 9755).", "single points in HSE06, then DD-PBE0, with the search for lower states, in our DFT code, 2 runs (102 atoms): 13 to 18 s each on one H200.", "single points in HSE06, then DD-PBE0, with the search for lower states, in our DFT code, 6 runs (103 atoms): 15 to 44 s each on one H100.", "relaxations of the film with the guest taken out, in r²SCAN at the searches' cutoff, in our DFT code, 2 runs (102 atoms): 290 to 518 s each on 4 vCPUs (AMD EPYC 9755).", "single points in r²SCAN, with the search for lower states, in our DFT code (102 atoms): 86 s on 8 vCPUs (AMD EPYC 9755).", "the free atom in r²SCAN, in our DFT code (1 atoms): 19 s on 8 vCPUs (AMD EPYC).", "the free atom in r²SCAN+rVV10, in our DFT code (1 atoms): 20 s on 8 vCPUs (AMD EPYC).", "the free atom in PBEsol, in our DFT code (1 atoms): 10 s on 8 vCPUs (AMD EPYC).", "the free atom in HSE06, in our DFT code (1 atoms): 25 s on 8 vCPUs (AMD EPYC).", "the free atom in DD-PBE0, in our DFT code (1 atoms): 32 s on 8 vCPUs (AMD EPYC 9755).", "the guest's own crystal, relaxed in r²SCAN, in our DFT code (1 atoms): 9 s on 8 vCPUs (AMD EPYC).", "the guest's own crystal, relaxed in r²SCAN+rVV10, in our DFT code (1 atoms): 10 s on 8 vCPUs (AMD EPYC).", "the guest's own crystal, relaxed in PBEsol, in our DFT code (1 atoms): 7 s on 8 vCPUs (AMD EPYC)."]}